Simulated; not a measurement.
{"fragment": "SiH2Cl", "formula": "SiH2Cl", "covered_by": "Cl*, 11 in the cell, or 9.9 a nm²", "face": "CoSi₂(111)", "about": "Part of a network of reactions for the thermal atomic layer deposition of CoSi2 on itself. The slab was cut from the crystal at rev-vdW-DF2's lattice (a = 5.349 Å), and is 10.7 Å thick, with its lowest 50% of atoms held and Si outermost. In rev-vdW-DF2 it had the lowest surface energy of 18 endings of 9 low-index faces that aren't polar, each in its smallest cell, at chemical potentials midway between those of the film's equilibria with its two neighbouring solids. In rev-vdW-DF2's tests of this slab with Cl, CO and an adatom, a finer k-mesh than the energies' moved an energy of adsorption by up to 0.02 eV (1.6%), a wider cell (where the site was the same) by 0.01 eV (1.2%), and more held layers by 0.09 eV (7.5%), where the percentages are of those energies' mean size.", "method": "Plane-wave PAW DFT in our DFT code. rev-vdW-DF2 made the structures and vibrations, from starts that learned potentials proposed, and r²SCAN+rVV10, optB88-vdW and RPBE are single points on those structures. optB88-vdW is close kin to rev-vdW-DF2, so their agreement shows little. RPBE has no dispersion, so it binds large fragments too weakly, to the slab and to each other. A star marks what is adsorbed. Energies are electronic, with no zero-point energy unless they say so. PET-MAD ran with D3 dispersion. The slab is Co36Si72, with its lowest 54 atoms held, in a cell of 1.12 nm² by 27.5 Å, with a dipole correction. Its k-mesh is 2×2 shifted for structures and 3×3 shifted for energies, which are extrapolated from a Gaussian smearing of 0.2 eV. Each energy had a search for lower electronic states. rev-vdW-DF2's also tested for a magnet, and the other methods have spin only where it found one. In a bond or a structure the slab's atoms are marked (s) and the layer's (l), and z is from the slab's highest atom under the layer alone. Atoms count as bonded within 1.22 times the sum of their covalent radii plus 0.1 Å, and hollows of different stacking aren't told apart. Wavenumbers are with the slab held still, so by the reduced mass the stretch of a bond to one of its atoms is too low, by up to about half where that atom is much the lighter. The layer is held still too, so the stretch of a heavy atom's bond to one of its light atoms can be several times too low. The layer's copies are spectators, and whatever the equation names is added to them. Every structure has that same count, which stay whole on the slab but are arranged anew, and its energy is taken against the layer alone, as its own search arranged it, which needn't be the lowest way. What is added can squeeze the spectators into the rest of a small cell, which can cost more than on a wide face at this coverage. Only a metal atom that is added, bare or in a complex, may bond to spectators, and not if one of its ligands is their like. Any other bond to one counts as another species, and so as another step. Whether such a layer would form, or last at a process's temperature, isn't tested here.", "the_layer_alone_in_rev-vdW-DF2": {"copies_by_their_bonds": {"Cl to 1 Si": 9, "Cl to 1 Co and 1 Si": 2}, "it_rebuilds_the_face": "It moves atoms of the slab by up to about 1.5 Å."}, "known_errors": ["Against 9 binding energies of H, O and small molecules on Ru, Rh and Ir, derived from measurements, the mean absolute error was 0.33 eV (29% of the mean size) in rev-vdW-DF2, 0.49 (43%) in r²SCAN+rVV10, 0.33 (29%) in optB88-vdW and 0.29 (25%) in RPBE. In rev-vdW-DF2, all of them were too strong. RPBE's error is mostly that of NH₃ and two alkanes, which it binds too weakly or not at all. In rev-vdW-DF2, 7 differences between them of over 0.2 eV (0.61 on average) were 25% off, and 100% had the right sign. So rev-vdW-DF2 missed our pass mark (0.2 eV and 25%, with differences under 50% off and 85% right in sign). Trends between faces are barely tested. No measured case had a halogen, a precursor or a large ligand, or was on Mo or a compound.", "That check is of clean faces. Among spectators only two values were checked, water's binding among O on Ru and CO's barrier to burning among O on Rh (with 0.44 of a layer, against the measured 0.5), and the mean absolute error was 0.18 eV (20% of the mean size) in rev-vdW-DF2, 0.33 (37%) in r²SCAN+rVV10, 0.18 (21%) in optB88-vdW and 0.27 (30%) in RPBE. These are too few for a pass.", "A lower arrangement may exist. A fragment that is no step's reactant has seldom had such a start.", "Of 161 random states and tops on covered faces, a search twice as long from another seed found one lower by over 0.1 eV for 29 (18%), by 1.12 eV at most, and only a higher one for 25. It found one for 1 of the 2 that had none.", "In 14 random cases with no spin in the narrower cells, VASP's r²SCAN+rVV10 gave the saddles' heights over their two ends within 0.008 eV of this program's on average (1.0% of their mean size), and 0.04 eV at worst."], "search": "The learned potential PET-MAD relaxed 121 starts, and then 64 changes to the lowest. Some were set aside, as a spectator rose out of contact with the slab (26 starts); it bonded to a spectator (20 starts). Another learned potential relaxed the lowest again. DFT relaxed 5 of the proposed structures.", "reaction": "SiH4(g) + HCl(g) → SiH2Cl* + 1.5 H2(g)", "its_energy_eV": {"covered": {"rev-vdW-DF2": -0.44, "r²SCAN+rVV10": 0.19, "optB88-vdW": -0.89, "RPBE": 0.26, "range": "1.15 eV, 258% of their mean size (1.08 eV without RPBE)", "signs": "differ"}, "clean": {"rev-vdW-DF2": -1.74, "r²SCAN+rVV10": -1.89, "optB88-vdW": -1.72, "RPBE": -1.1}}, "rise_from_the_clean_face_eV": {"rev-vdW-DF2": 1.3, "r²SCAN+rVV10": 2.09, "optB88-vdW": 0.83, "RPBE": 1.35, "range": "1.26 eV, 90% of their mean size (1.26 eV without RPBE)", "signs": "agree"}, "in_rev-vdW-DF2": {"bonded": "Si to 1 Si", "bonded_on_the_clean_face": "Si to 1 Co and 1 Si", "bonds_to_the_slab_Å": {"Si1–Si(s)": [2.43]}, "own_bonds_Å": {"Si1–H2": 1.49, "Si1–H3": 1.48, "Si1–Cl4": 2.08}, "bader_charge_e": 0.12, "bader_charges_e": {"Si1": 2.09, "H2": -0.62, "H3": -0.62, "Cl4": -0.73}, "work_function_eV": {"the_layer_alone": 5.8, "with_it": 5.79}, "wavenumbers_cm-1": "64 79 113 166 266 468 500 710 780 876 2180 2212", "to_the_nearest_spectators_Å": ["H2–Cl(l) 2.75", "Si1–Cl(l) 3.16", "Si1–Cl(l) 3.25"], "structure_Å": "Si1 0.00 0.00 2.83; H2 -1.05 -0.97 3.23; H3 1.36 -0.44 3.23; Cl4 -0.43 1.72 3.92; Si(s) -0.38 0.50 0.48; Cl(l) -2.97 -2.04 1.57; Cl(l) 0.63 -2.84 1.61; Cl(l) -2.25 1.52 1.05"}, "notes_on_the_results": {"doubts": ["SiH2Cl*, with the layer, moves an atom of the slab by about 1.36 Å, so it doesn't simply lie on the face as that was cut."]}, "run_times": ["a search for a fragment's layers with the learned potential PET-MAD (126 atoms): 2,509 s on 16 vCPUs (AMD EPYC).", "anneals by molecular dynamics, and relaxations with a learned potential, and not DFT (119 atoms): 93 s on one shared H100.", "relaxations with a learned potential, and not DFT, 2 runs (119 to 123 atoms): 1 to 2 s each on one shared H100.", "rev-vdW-DF2 relaxation of a slab in our DFT code, 10 runs (119 to 123 atoms): 83 to 351 s each on 16 vCPUs (AMD EPYC, Intel Xeon).", "rev-vdW-DF2 single point on a slab in our DFT code, with a search for lower electronic states, 3 runs (119 to 123 atoms): 58 to 1,132 s each on 16 vCPUs (AMD EPYC, Intel Xeon).", "a search for a fragment's poses with the learned potential PET-MAD (112 atoms): 211 s on 16 vCPUs (AMD EPYC).", "a search for a fragment's poses among spectators with the learned potential PET-MAD (123 atoms): 1,065 s on 16 vCPUs (AMD EPYC).", "r²SCAN+rVV10 single point on a slab in our DFT code, with a search for lower electronic states, 2 runs (119 to 123 atoms): 186 to 208 s each on 16 vCPUs (AMD EPYC).", "optB88-vdW single point on a slab in our DFT code, with a search for lower electronic states, 2 runs (119 to 123 atoms): 83 to 115 s each on 16 vCPUs (AMD EPYC, Intel Xeon).", "RPBE single point on a slab in our DFT code, with a search for lower electronic states, 2 runs (119 to 123 atoms): 39 to 59 s each on 16 vCPUs (AMD EPYC).", "rev-vdW-DF2 force constants of an adsorbate by finite differences in our DFT code (123 atoms): 958 s on 16 vCPUs (Intel Xeon)."]}